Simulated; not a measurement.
{"formula": "TlPu(SO4)2", "space_group": "C2/m", "property": "refractive index and optical absorption", "method": {"name": "r²SCAN by independent particles, moved to HSE06's gap, without excitons, local fields, phonons or spin–orbit coupling", "program": "dft", "known_error": "We have no test on magnets, and in our tests on 54 other crystals with direct gaps over 1.2 eV, it missed the refractive index measured below the gap by 3% on average."}, "notes": ["Spin–orbit coupling, which is left out, splits a partly filled f shell, and may change the gap and this spectrum markedly.", "The onsets share the error of HSE06's gap. We have no test on such magnets, and in our tests on four magnetic dioxides of actinides HSE06 missed the measured gap by 0.3 eV on average.", "Coordinates of k are in the reciprocal axes of the conventional cell.", "The remaining notes are on the crystal's structure and ground state.", "A partly filled 5f shell has several states in r²SCAN, and a calculation can end in one that is up to 0.1 eV per atom above the lowest, with another gap and another ranking of the magnetic orders. An order of the 5f electrons can distort a crystal far more here than it really does: in our tests it strained a cubic one by 3.5%.", "r²SCAN puts the filled 5f levels of plutonium too high and the empty ones too low, so the real gap may be much wider than r²SCAN's, as it was by 1.5 to 2 eV in our tests of three dioxides.", "The ground state's two gaps alone don't show whether spin–orbit coupling has inverted the bands.", "With spin–orbit coupling a gap in r²SCAN is usually too narrow, unless the bands are inverted, so it needn't be nearer the real one than the gap without.", "r²SCAN can choose the wrong magnetic order, or give one to a crystal that really has none."], "caution": "Some of these results are doubtful; see the notes after them.", "structure": {"cell": {"a": 8.134, "b": 5.413, "c": 8.848, "beta": 93.92}, "sites": [["Tl", "2a", 0, 0, 0], ["Pu", "2c", 0, 0, 0.5], ["S", "4i", 0.4018, 0, 0.7214], ["O", "4i", 0.2849, 0, 0.5825], ["O", "4i", 0.321, 0, 0.862], ["O", "8j", 0.0073, 0.2762, 0.7103]], "relaxed_in": "r²SCAN", "starting_structure": "a calculated one from the Alexandria database"}, "values": {"refractive_index_at_long_wavelengths": 1.65, "electronic_permittivity": 2.73, "refractive_index_at_589_nm": 1.67, "refractive_index_at_589_nm_by_polarisation": {"along a": 1.65, "along b": 1.67, "perpendicular to the ab plane": 1.69}, "birefringence_at_long_wavelengths": 0.039, "birefringence_at_589_nm": 0.04, "abbe_number": 64, "onset_of_direct_absorption_at_1_per_μm_eV": 4.1, "onset_above_band_gap_eV": 0.37, "onset_of_direct_absorption_at_10_per_μm_eV": 6.75, "direct_absorption_at_589_nm_per_μm": 0, "efficiency_of_an_ideal_solar_cell_0.5_μm_thick_by_direct_absorption_percent": 0.0}, "ground_state": {"method": "r²SCAN", "program": "dft", "energy_above_hull_meV_per_atom": 0, "magnetic_order": "ferromagnetic", "kind_of_order_is_decided_in_this_method": false}, "notes_on_the_results": {"notes": ["Every transition is moved up by 2.72 eV, which makes the least direct gap 3.75 eV, as in HSE06. That is also its band gap, to within 0.02 eV.", "The transition across r²SCAN's least direct gap, at the zone-boundary point k = (0.5, 0.5, 0), is forbidden or nearly so: its Kane energy 2|p|²/m is under 0.01 eV. No transition at that point up to 3.0 eV higher has a mean Kane energy of 1 eV.", "Direct absorption that is under 1 per μm, but can still matter in a thick piece, begins at the least direct gap of 3.75 eV.", "Some polarisation reaches 1 per μm at 3.98 eV, but from 5.02 to 6.00 eV none does, and only at 6.59 eV do they all. The first polarisation lies along b and the last at 29° from c, 90° apart. In between, the strongest absorption falls back to 0.00 per μm, at 4.37 eV.", "Up to 11 eV, the mean ε₂, smoothed by 0.1 eV, has peaks of 1.2 at 7.0 eV and 2.5 at 9.5 eV.", "The shift exceeds the gap that it corrects, so the strength of the absorption near the edge is uncertain. Where that absorption is strong, the index is uncertain too, even at long wavelengths. In a magnet one shift for all transitions is crude, and those within an ion's own shell, which colour many such crystals, are missing. With Tl and Pu, spin–orbit coupling could lower the edge by anything from almost nothing to about 1.2 eV, and no value from this spectrum is corrected for that. If p, d or f levels of Tl and Pu form a band edge, spin–orbit coupling mixes them, which can brighten a weak or forbidden transition, though not one that parity forbids, and can shrink the spread between polarisations. r²SCAN misplaces the f levels of Pu, so the transitions from or to them are unreliable.", "A weaker band lies below the main absorption, and the onset at 1 per μm may be either's.", "The remaining notes are on the crystal's structure and ground state.", "The crystal's relaxation moved far from the starting structure.", "The crystal's relaxation began in space group P-3m1 with 12 atoms in the primitive cell, and didn't keep that symmetry.", "The ground state's moments on plutonium are the spins alone, without the orbital moments that spin–orbit coupling brings. The real moments on plutonium, and their order, may be quite different, or they may vanish.", "The magnetic order is undecided, since the lowest states are too close to rank with confidence."]}, "run_times": {"this_property": ["HSE06 single point with band energies, 2 runs (12 atoms, 48 k-points, bands at 3 k-points, spin-polarised): 3.2 to 3.7 min each on 16 vCPUs (Intel Xeon).", "PBEsol+U single point, 2 runs (12 atoms, 18 k-points, spin-polarised): 13 to 14 s each on 4 vCPUs (Intel Xeon).", "PBEsol+U search for the lowest filling of the orbitals (12 atoms, 18 k-points, spin-polarised, light settings): 35 s on 4 vCPUs (Intel Xeon).", "r²SCAN single point with independent-particle optics, 2 runs (12 atoms, 243 k-points, spin-polarised): 47 s (1 k-point for the optics, 29 empty bands) and 4.2 min (53 empty bands, k·p interpolation between the k-points) on 16 vCPUs (Intel Xeon).", "Together these used 3.2 vCPU-hours."]}}